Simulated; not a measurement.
{"material": "Au₃In on Ga₂AsSb(001)", "family": "metallic compounds on III–V and II–VI semiconductors", "design": {"semiconductor": "Ga2AsSb", "face": "(001)", "contact": "Au3In"}, "name": "Au₃In on Ga₂AsSb(001)", "semiconductor": "Ga2AsSb", "semiconductor_face": "(001)", "contact": "Au3In", "contact_structure": "relaxed from COD 1510500", "contact_space_group": "Pmmn", "spin": "none, so any magnetic order is left out", "terminating_element": null, "segregated_element": null, "method": "Periodic cells of alternating semiconductor and contact, each with two interfaces and its own orientation of the contact, which takes the strain. The learned potential PET-MAD chose each cell's endings and arrangement. Our DFT code then relaxed all but the semiconductor's middle in r²SCAN (with that build's own PAW datasets, at 480 eV). That build's own runs of the bulk crystals set its energies and levels against tables of the crystals' lattices, energies of formation and HSE06 band edges. Those tables and the comparison with measurements were made beforehand, with older builds of our DFT code. A barrier joins r²SCAN's Fermi level to the bulk's HSE06 band edges through the electrostatic potential in that middle, with spin–orbit coupling in the valence edge. It and the interface energy are means of the cell's two interfaces. The interface energy is against the bulk semiconductor and the strained contact, whose strain energy is the learned potential's, at the chemical potentials given, which are in the middle of any range that is left free, and against the pure element for any added atoms. That with no reservoir has each cell at the potentials that favour it least, of those that the two crystals allow with the difference between the two mixed elements held as given. A relaxation has settled once its forces are under 0.12 eV/Å and the next step promises under 0.03 eV, or once they are under 0.35 eV/Å and two steps have gained under 0.03 eV.", "check_against_measurements": {"summary": "This method failed its comparison with measurements on such contacts. Against 47 published barriers of cleanly laid contacts on III–V crystals, nearly all pure metals and two on an antimony-covered face, it was 0.30 eV off (root mean square), and 0.19 eV too low on average. The difference between two contacts on one crystal was 0.22 eV off, which is worse than the 0.17 eV of predicting none, though the difference between two semiconductors under one metal did beat that. These compounds, the ordered alloys and interface energies are unchecked. So these values are this method's, and aren't known to be a real contact's.", "properties": {}}, "notes": ["with one cell, the barrier is that of the arrangement found, and another search could give a different one", "arsenic's chemical potential is against its layers as r²SCAN relaxed them, which lie much further apart than in grey arsenic", "every interface is clean and at 0 K; the search lets the outer 3 to 4 Å of each crystal mix, which for a reactive metal can take up most or all of the contact, as that may be only 11 Å thick", "the search is short and can miss the lowest arrangement, and the barriers have no image lowering or band bending", "the k-mesh is shifted to leave out the zone's centre, so states at a band's very edge aren't sampled; a negative barrier means that the Fermi level lies in the band, and its size is rough", "VASP supplied the band edges' small steps from the k-mesh to the true extrema, and the spin–orbit shift", "the two mixed elements' chemical potentials differ as the energies of formation of GaAs and GaSb do, or as nearly as the contact allows", "Ga₂AsSb is an ordered crystal, which stands for the alloy with equal parts", "a parent compound's calculated gap is 0.2 to 0.4 eV too narrow, so this crystal's is probably narrower than the real alloy's"], "caution": "Some of these results are doubtful; see the notes after them.", "electron_barrier_eV": 0.25, "hole_barrier_eV": 0.17, "hse06_band_gap_eV": 0.41, "interface_energy_J_per_m2": 0.34, "interface_energy_with_no_reservoir_J_per_m2": 0.47, "values_are": "means over the cells", "cells_without_a_result": 0, "barrier_standard_error_eV": 0.14, "barrier_standard_error_is": "from the 0.14 eV by which such a contact's cells usually scatter", "chemical_potentials_against_the_elements_eV": {"Ga": -0.2, "As": -0.63, "Sb": -0.2, "Au": -0.1, "In": -0.29}, "cells": [{"contact_face": "(001)", "contact_strains_percent": [-2.1, -6.3], "area_angstrom2": 104.6, "formula": "As24Au67Ga54In24Sb24", "electron_barrier_eV": 0.25, "hole_barrier_eV": 0.17, "interface_energy_J_per_m2": 0.34, "k_mesh": [4, 2, 1], "largest_force_eV_per_angstrom": 0.065, "relaxation_settled": true, "thickest_mixed_layer_angstrom": 0.0, "contact_atoms": 91, "contact_atoms_over_3.6_angstrom_from_the_semiconductors": 67, "structure_from_the_learned_potential": {"lattice_angstrom": [[4.176, 4.176, 0.0], [-12.527, 12.527, 0.0], [-1.165, 1.375, 42.408]], "species": ["In", "Au", "In", "Au", "Au", "Au", "In", "In", "In", "In", "In", "In", "Au", "Au", "Au", "Au", "Au", "Au", "Au", "Au", "Au", "Ga", "Ga", "Ga", "Ga", "Ga", "Ga", "Sb", "Sb", "Sb", "Sb", "Sb", "Sb", "Ga", "Ga", "Ga", "Ga", "Ga", "Ga", "As", "As", "As", "As", "As", "As", "Ga", "Ga", "Ga", "Ga", "Ga", "Ga", "Sb", "Sb", "Sb", "Sb", "Sb", "Sb", "Ga", "Ga", "Ga", "Ga", "Ga", "Ga", "As", "As", "As", "As", "As", "As", "Ga", "Ga", "Ga", "Ga", "Ga", "Ga", "Sb", "Sb", "Sb", "Sb", "Sb", "Sb", "Ga", "Ga", "Ga", "Ga", "Ga", "Ga", "As", "As", "As", "As", "As", "As", "Ga", "Ga", "Ga", "Ga", "Ga", "Ga", "Sb", "Sb", "Sb", "Sb", "Sb", "Sb", "Ga", "Ga", "Ga", "Ga", "Ga", "Ga", "As", "As", "As", "As", "As", "As", "Ga", "Ga", "Ga", "Ga", "Ga", "Ga", "Au", "Au", "Au", "Au", "Au", "Au", "Au", "Au", "In", "In", "Au", "In", "Au", "In", "In", "In", "Au", "Au", "Au", "Au", "In", "In", "Au", "Au", "Au", "Au", "Au", "Au", "Au", "Au", "Au", "Au", "Au", "Au", "Au", "Au", "Au", "Au", "Au", "Au", "Au", "Au", "In", "In", "In", "In", "In", "In", "In", "In", "Au", "Au", "Au", "Au", "Au", "Au", "Au", "Au", "Au", "Au", "Au", "Au", "Au", "Au", "Au", "Au", "Au", "Au", "Au", "Au"], "cartesian_positions_angstrom": [[-10.51, 14.342, -16.638], [-2.062, 10.173, -16.303], [-7.363, 11.281, -16.309], [1.007, 6.95, -16.445], [-5.321, 13.25, -16.204], [-8.395, 16.571, -16.354], [-0.94, 4.772, -16.204], [-4.296, 8.058, -15.952], [-6.918, 14.968, -14.685], [2.499, 5.466, -14.683], [-0.321, 8.592, -14.497], [-3.893, 11.536, -14.413], [-2.344, 6.51, -14.442], [-9.624, 15.179, -14.154], [-8.034, 10.183, -13.865], [-2.912, 9.059, -13.602], [-1.894, 3.866, -13.6], [-5.652, 8.619, -13.354], [-6.457, 12.515, -13.397], [-9.535, 12.517, -13.153], [0.806, 4.112, -12.899], [-2.099, 5.932, -12.011], [-6.215, 6.554, -11.951], [2.003, 6.224, -11.881], [-10.344, 10.39, -11.848], [-6.299, 10.567, -11.786], [-10.45, 14.512, -11.857], [-4.146, 6.263, -10.346], [-0.085, 6.272, -10.303], [-4.121, 10.522, -10.279], [-0.048, 2.012, -10.298], [-8.327, 14.654, -10.279], [-8.343, 10.418, -10.14], [-4.136, 8.373, -8.74], [-0.012, 4.156, -8.725], [-4.215, 4.206, -8.694], [-8.338, 12.571, -8.66], [-8.335, 16.686, -8.627], [-4.178, 12.51, -8.581], [-6.273, 12.537, -7.25], [-10.425, 12.546, -7.272], [-2.096, 8.356, -7.292], [-6.22, 8.351, -7.299], [2.068, 4.175, -7.306], [-2.099, 4.164, -7.326], [-6.261, 10.433, -5.905], [-10.437, 10.455, -5.897], [-2.089, 6.254, -5.923], [-6.258, 6.272, -5.911], [-10.444, 14.63, -5.904], [2.081, 6.265, -5.921], [-4.176, 10.439, -4.326], [-8.351, 10.439, -4.326], [0.0, 6.264, -4.326], [-4.176, 6.264, -4.326], [-8.351, 14.615, -4.326], [0.0, 2.088, -4.326], [-8.351, 8.351, -2.748], [-8.351, 12.527, -2.748], [-4.176, 4.176, -2.748], [-4.176, 8.351, -2.748], [0.0, 0.0, -2.748], [0.0, 4.176, -2.748], [-6.264, 12.527, -1.374], [-10.439, 12.527, -1.374], [-2.088, 8.351, -1.374], [-6.264, 8.351, -1.374], [2.088, 4.176, -1.374], [-2.088, 4.176, -1.374], [-6.264, 10.439, -0.0], [-10.439, 10.439, -0.0], [-2.088, 6.264, -0.0], [-6.264, 6.264, -0.0], [-10.439, 14.615, -0.0], [2.088, 6.264, -0.0], [-4.176, 10.439, 1.579], [-8.351, 10.439, 1.579], [0.0, 6.264, 1.579], [-4.176, 6.264, 1.579], [-8.351, 14.615, 1.579], [0.0, 2.088, 1.579], [-8.351, 8.351, 3.158], [-8.351, 12.527, 3.158], [-4.176, 4.176, 3.158], [-4.176, 8.351, 3.158], [0.0, 0.0, 3.158], [0.0, 4.176, 3.158], [-6.264, 12.527, 4.531], [-10.439, 12.527, 4.531], [-2.088, 8.351, 4.531], [-6.264, 8.351, 4.531], [2.088, 4.176, 4.531], [-2.088, 4.176, 4.531], [-6.248, 10.442, 5.907], [-10.438, 10.442, 5.906], [-2.089, 6.263, 5.908], [-6.254, 6.265, 5.911], [-10.469, 14.615, 5.914], [2.086, 6.261, 5.923], [-4.167, 6.243, 7.499], [-0.012, 6.273, 7.501], [-8.34, 10.457, 7.48], [-8.364, 14.61, 7.471], [-4.163, 10.438, 7.497], [-0.013, 2.07, 7.536], [-4.142, 8.337, 9.066], [-0.036, 4.191, 9.086], [-8.311, 8.376, 9.053], [-8.368, 16.647, 9.106], [-4.184, 4.169, 9.118], [-8.351, 12.547, 9.071], [-6.221, 8.399, 10.434], [2.04, 4.106, 10.473], [-2.106, 4.169, 10.509], [-2.098, 8.35, 10.503], [-6.24, 12.578, 10.43], [-10.419, 12.457, 10.482], [-6.31, 6.312, 11.837], [2.06, 6.213, 11.848], [-6.217, 10.535, 11.818], [-10.643, 14.504, 11.872], [-2.181, 6.264, 11.955], [-10.105, 10.406, 11.891], [-4.2, 11.39, 13.221], [-0.102, 1.245, 13.285], [0.021, 6.002, 13.304], [-4.356, 6.681, 13.358], [-8.05, 10.042, 13.452], [-9.074, 15.251, 13.664], [-1.774, 3.381, 14.149], [-2.708, 9.156, 14.065], [-5.574, 9.073, 14.444], [1.016, 3.607, 14.571], [-4.322, 4.226, 14.873], [-8.55, 12.625, 14.395], [-10.667, 10.512, 14.34], [-2.154, 6.256, 14.999], [-12.252, 12.268, 16.053], [-9.003, 8.712, 15.857], [-3.909, 7.831, 16.461], [-6.937, 10.978, 16.142], [-10.198, 14.18, 16.334], [-0.607, 4.683, 16.672], [-2.756, 2.62, 16.7], [-5.94, 5.767, 16.621], [-7.466, 13.693, 17.04], [2.032, 4.191, 17.509], [-1.252, 7.331, 17.701], [-4.412, 10.468, 17.35], [-9.607, 11.51, 17.052], [-0.125, 2.08, 17.669], [-3.306, 5.267, 17.705], [-6.544, 8.395, 17.283], [-8.916, 15.011, 19.113], [0.373, 5.686, 19.468], [-2.929, 8.985, 19.351], [-6.093, 12.087, 18.907], [-10.957, 12.926, 19.184], [-1.699, 3.652, 19.481], [-4.979, 6.957, 19.365], [-8.129, 10.038, 18.9], [-10.556, 10.348, 20.26], [-1.115, 0.93, 20.279], [-4.415, 4.248, 20.292], [-7.674, 7.491, 20.046], [-8.451, 12.44, 20.479], [1.017, 3.003, 20.367], [-2.337, 6.356, 20.411], [-5.608, 9.602, 20.365], [-12.062, 11.927, 22.042], [-2.82, 2.666, 22.088], [-6.066, 5.923, 22.03], [-8.971, 8.846, 22.111], [-10.011, 14.036, 22.3], [-0.728, 4.753, 22.143], [-3.944, 7.976, 22.153], [-6.922, 10.933, 22.422], [-7.357, 13.566, 23.273], [1.951, 4.2, 23.058], [-1.312, 7.48, 23.136], [-4.323, 10.465, 23.438], [-9.535, 11.449, 23.358], [-0.166, 2.035, 23.056], [-3.423, 5.35, 23.132], [-6.432, 8.356, 23.447], [-9.022, 15.22, 24.928], [0.333, 5.791, 24.809], [-2.826, 8.85, 25.193], [-5.893, 12.002, 25.235], [-11.121, 13.078, 25.069], [-1.75, 3.729, 24.771], [-4.787, 6.808, 25.156], [-7.995, 9.997, 25.229]]}, "structure_relaxed_in_r2scan": {"lattice_angstrom": [[4.176, 4.176, 0.0], [-12.527, 12.527, 0.0], [-1.188, 1.385, 42.51]], "species": ["In", "Au", "In", "Au", "Au", "Au", "In", "In", "In", "In", "In", "In", "Au", "Au", "Au", "Au", "Au", "Au", "Au", "Au", "Au", "Ga", "Ga", "Ga", "Ga", "Ga", "Ga", "Sb", "Sb", "Sb", "Sb", "Sb", "Sb", "Ga", "Ga", "Ga", "Ga", "Ga", "Ga", "As", "As", "As", "As", "As", "As", "Ga", "Ga", "Ga", "Ga", "Ga", "Ga", "Sb", "Sb", "Sb", "Sb", "Sb", "Sb", "Ga", "Ga", "Ga", "Ga", "Ga", "Ga", "As", "As", "As", "As", "As", "As", "Ga", "Ga", "Ga", "Ga", "Ga", "Ga", "Sb", "Sb", "Sb", "Sb", "Sb", "Sb", "Ga", "Ga", "Ga", "Ga", "Ga", "Ga", "As", "As", "As", "As", "As", "As", "Ga", "Ga", "Ga", "Ga", "Ga", "Ga", "Sb", "Sb", "Sb", "Sb", "Sb", "Sb", "Ga", "Ga", "Ga", "Ga", "Ga", "Ga", "As", "As", "As", "As", "As", "As", "Ga", "Ga", "Ga", "Ga", "Ga", "Ga", "Au", "Au", "Au", "Au", "Au", "Au", "Au", "Au", "In", "In", "Au", "In", "Au", "In", "In", "In", "Au", "Au", "Au", "Au", "In", "In", "Au", "Au", "Au", "Au", "Au", "Au", "Au", "Au", "Au", "Au", "Au", "Au", "Au", "Au", "Au", "Au", "Au", "Au", "Au", "Au", "In", "In", "In", "In", "In", "In", "In", "In", "Au", "Au", "Au", "Au", "Au", "Au", "Au", "Au", "Au", "Au", "Au", "Au", "Au", "Au", "Au", "Au", "Au", "Au", "Au", "Au"], "cartesian_positions_angstrom": [[-10.504, 14.337, -16.648], [-2.045, 10.163, -16.404], [-7.354, 11.277, -16.428], [1.032, 6.91, -16.477], [-5.289, 13.271, -16.182], [-8.402, 16.58, -16.308], [-0.915, 4.738, -16.169], [-4.263, 8.058, -15.972], [-6.936, 14.907, -14.664], [2.597, 5.534, -14.643], [-0.302, 8.576, -14.45], [-3.832, 11.569, -14.421], [-2.308, 6.518, -14.387], [-9.594, 15.215, -14.118], [-7.997, 10.316, -13.924], [-2.922, 9.074, -13.64], [-1.854, 3.89, -13.553], [-5.661, 8.574, -13.31], [-6.318, 12.523, -13.348], [-9.658, 12.537, -13.119], [0.847, 4.152, -12.936], [-2.135, 5.876, -11.939], [-6.265, 6.518, -11.914], [2.002, 6.266, -11.835], [-10.356, 10.409, -11.813], [-6.302, 10.558, -11.786], [-10.472, 14.547, -11.826], [-4.182, 6.254, -10.326], [-0.106, 6.269, -10.29], [-4.149, 10.5, -10.252], [-0.054, 2.012, -10.27], [-8.338, 14.646, -10.266], [-8.335, 10.412, -10.14], [-4.145, 8.36, -8.72], [-0.019, 4.159, -8.709], [-4.224, 4.196, -8.676], [-8.344, 12.563, -8.653], [-8.341, 16.678, -8.617], [-4.188, 12.504, -8.573], [-6.282, 12.533, -7.242], [-10.429, 12.54, -7.266], [-2.104, 8.35, -7.281], [-6.228, 8.342, -7.292], [2.064, 4.176, -7.297], [-2.106, 4.165, -7.317], [-6.263, 10.427, -5.902], [-10.437, 10.451, -5.894], [-2.089, 6.25, -5.916], [-6.26, 6.268, -5.904], [-10.444, 14.627, -5.902], [2.081, 6.265, -5.915], [-4.176, 10.439, -4.326], [-8.351, 10.439, -4.326], [0.0, 6.264, -4.326], [-4.176, 6.264, -4.326], [-8.351, 14.615, -4.326], [0.0, 2.088, -4.326], [-8.351, 8.351, -2.748], [-8.351, 12.527, -2.748], [-4.176, 4.176, -2.748], [-4.176, 8.351, -2.748], [0.0, 0.0, -2.748], [0.0, 4.176, -2.748], [-6.264, 12.527, -1.374], [-10.439, 12.527, -1.374], [-2.088, 8.351, -1.374], [-6.264, 8.351, -1.374], [2.088, 4.176, -1.374], [-2.088, 4.176, -1.374], [-6.264, 10.439, 0.0], [-10.439, 10.439, 0.0], [-2.088, 6.264, 0.0], [-6.264, 6.264, 0.0], [-10.439, 14.615, 0.0], [2.088, 6.264, 0.0], [-4.176, 10.439, 1.579], [-8.351, 10.439, 1.579], [0.0, 6.264, 1.579], [-4.176, 6.264, 1.579], [-8.351, 14.615, 1.579], [0.0, 2.088, 1.579], [-8.351, 8.351, 3.158], [-8.351, 12.527, 3.158], [-4.176, 4.176, 3.158], [-4.176, 8.351, 3.158], [0.0, 0.0, 3.158], [0.0, 4.176, 3.158], [-6.264, 12.527, 4.531], [-10.439, 12.527, 4.531], [-2.088, 8.351, 4.531], [-6.264, 8.351, 4.531], [2.088, 4.176, 4.531], [-2.088, 4.176, 4.531], [-6.247, 10.44, 5.903], [-10.432, 10.44, 5.898], [-2.087, 6.261, 5.9], [-6.254, 6.263, 5.911], [-10.466, 14.615, 5.911], [2.09, 6.26, 5.919], [-4.161, 6.237, 7.484], [-0.01, 6.264, 7.482], [-8.338, 10.448, 7.465], [-8.356, 14.614, 7.454], [-4.164, 10.431, 7.492], [-0.01, 2.069, 7.527], [-4.138, 8.323, 9.05], [-0.032, 4.192, 9.071], [-8.321, 8.368, 9.038], [-8.364, 16.647, 9.084], [-4.176, 4.158, 9.086], [-8.344, 12.542, 9.032], [-6.228, 8.384, 10.395], [2.058, 4.103, 10.435], [-2.103, 4.163, 10.473], [-2.083, 8.343, 10.465], [-6.246, 12.575, 10.403], [-10.41, 12.456, 10.429], [-6.256, 6.295, 11.805], [2.07, 6.211, 11.821], [-6.255, 10.503, 11.769], [-10.608, 14.499, 11.832], [-2.197, 6.253, 11.9], [-10.074, 10.412, 11.828], [-4.231, 11.389, 13.186], [-0.07, 1.226, 13.245], [0.008, 6.048, 13.23], [-4.319, 6.711, 13.319], [-8.075, 10.019, 13.407], [-9.094, 15.251, 13.669], [-1.815, 3.283, 14.197], [-2.674, 9.223, 14.045], [-5.583, 9.081, 14.371], [0.986, 3.645, 14.472], [-4.334, 4.224, 14.912], [-8.528, 12.634, 14.352], [-10.671, 10.556, 14.282], [-2.141, 6.217, 14.933], [-12.281, 12.271, 16.036], [-9.003, 8.764, 15.868], [-3.902, 7.848, 16.326], [-6.936, 10.982, 16.105], [-10.201, 14.196, 16.406], [-0.605, 4.672, 16.607], [-2.796, 2.633, 16.786], [-5.934, 5.77, 16.672], [-7.477, 13.692, 17.024], [2.006, 4.19, 17.537], [-1.271, 7.331, 17.725], [-4.414, 10.486, 17.285], [-9.622, 11.516, 17.01], [-0.154, 2.063, 17.642], [-3.305, 5.303, 17.685], [-6.516, 8.417, 17.262], [-8.903, 15.014, 19.142], [0.38, 5.678, 19.505], [-2.952, 9.004, 19.362], [-6.111, 12.089, 18.88], [-10.967, 12.915, 19.175], [-1.688, 3.654, 19.507], [-4.981, 6.964, 19.369], [-8.136, 10.052, 18.894], [-10.549, 10.338, 20.3], [-1.081, 0.93, 20.301], [-4.414, 4.256, 20.294], [-7.71, 7.503, 20.007], [-8.468, 12.453, 20.448], [1.034, 2.99, 20.354], [-2.332, 6.364, 20.42], [-5.628, 9.613, 20.344], [-12.054, 11.93, 22.11], [-2.833, 2.699, 22.142], [-6.054, 5.92, 22.074], [-8.967, 8.828, 22.18], [-9.988, 14.043, 22.387], [-0.727, 4.779, 22.173], [-3.962, 7.976, 22.15], [-6.919, 10.945, 22.451], [-7.35, 13.59, 23.36], [1.952, 4.212, 23.09], [-1.327, 7.506, 23.185], [-4.326, 10.452, 23.454], [-9.526, 11.442, 23.387], [-0.169, 2.043, 23.063], [-3.425, 5.389, 23.216], [-6.432, 8.354, 23.474], [-9.046, 15.234, 25.057], [0.311, 5.772, 24.838], [-2.838, 8.842, 25.268], [-5.888, 12.016, 25.334], [-11.175, 13.079, 25.114], [-1.747, 3.721, 24.797], [-4.793, 6.804, 25.291], [-7.995, 9.997, 25.308]]}}], "notes_on_the_results": {"notes": ["the search could add or remove atoms at the chemical potentials given, as if from a reservoir, and the interface energy includes what that gained; had the two crystals been their only source, with pure elements left over or the alloy's proportions shifted, the same cells would give 0.47 J/m², or less if those elements reacted in turn", "along (001) this ordered alloy is a stack of pure planes, and the search tried only three of each face's four endings, so which parent compound's layer meets the contact, and a surplus of up to a plane, may come from that limit or from only a slight preference"]}, "run_times": ["structure search with the learned potential PET-MAD (193 atoms): 539 s on 16 vCPUs (Intel Xeon).", "r²SCAN relaxation of a contact's cell in our DFT code (193 atoms): 171 s on 32 vCPUs (AMD EPYC).", "r²SCAN single point of a contact's cell in our DFT code (193 atoms): 143 s on 60 vCPUs (AMD EPYC).", "r²SCAN single point of the bulk semiconductor in our DFT code (4 atoms): 6 s on 16 vCPUs (Intel Xeon).", "r²SCAN single points of the bulk references in our DFT code, 7 runs (1 to 8 atoms): 4 to 9 s each on 8 vCPUs (AMD EPYC, Intel Xeon)."]}